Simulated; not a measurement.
{"formula": "MoCrB2", "space_group": "Amm2", "property": "a calculation that gave no result", "of": {"calculation": "magnetocrystalline anisotropy", "settings": {"functional": "r2SCAN", "self-consistent": false}}, "method": {"name": "magnetocrystalline anisotropy, for the crystal as relaxed in r²SCAN", "program": "dft"}, "notes": ["The remaining notes are on the crystal's structure and ground state.", "r²SCAN puts the magnetic metals Cr, Fe and Co too low in energy beside many of their compounds, so one that has been made can seem unstable, most of all where that element is among its competing phases.", "r²SCAN can give a metal moments that are too large, or that the real one lacks, and can choose the wrong order."], "caution": "The crystal's structure or ground state is in some doubt; see the notes after the results.", "structure": {"cell": {"a": 3.013, "b": 3.089, "c": 8.164}, "sites": [["Mo", "2a", 0, 0, 0], ["Cr", "2b", 0.5, 0, 0.2887], ["B", "2a", 0, 0, 0.7121], ["B", "2b", 0.5, 0, 0.5883]], "relaxed_in": "r²SCAN", "starting_structure": "a calculated one from the Materials Project"}, "ground_state": {"method": "r²SCAN", "program": "dft", "energy_above_hull_meV_per_atom": 34, "magnetic_order": "antiferromagnetic"}, "notes_on_the_results": {"notes": ["The anisotropy is not settled, since the spins' response to spin–orbit coupling comes out unstable. An unstable response may be the method's fault, or the calculated collinear order may be no minimum.", "The remaining notes are on the crystal's structure and ground state.", "In its magnetic order, a distortion shifts atoms by up to 0.01 Å, which is averaged out in the structure that is given."]}, "run_times": {"this_calculation": ["r²SCAN single point with force-theorem magnetic anisotropy, stopped by an error, 3 runs (16 atoms, 288 k-points, spin-polarised): 78 s to 5.2 min each on 16 vCPUs, summing to 9.4 min."]}}